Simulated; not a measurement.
{"formula": "ScBO3", "space_group": "R-3c", "property": "point defect", "of": {"defect": "O vacancy"}, "method": {"name": "r²SCAN supercell at one k-point, searched from several starting structures in PBEsol, corrected for its size, and set against HSE06's band edges", "program": "VASP 6.6.1, with our DFT code for the band edges and the permittivity, and pydefect 0.10.1 for the correction", "known_error": "Seven anion vacancies' levels were 0.6 eV from measured ones on average; formation energies were 0.5 eV off for Schottky and Frenkel pairs, nearly all in halides, and a like calculation of neutral oxygen vacancies was 0.8 eV off."}, "notes": ["Charges from +2 to −4 were calculated, in a supercell of 80 atoms whose images lie 9.5 Å apart. There, at one mean-value k-point, away from Γ, VASP relaxed 14 defect structures with PBEsol, and then, with r²SCAN, the best at each charge that the defect held. A relaxation stops, often at its first step in the second functional, once it is predicted to gain under 4 meV more in the first or 8 meV in the second, and that gain is counted. One that runs out of steps may have up to 50 meV left. The size correction (after Kumagai and Oba) uses a static permittivity of 12.6 to 13.4 by axis.", "The remaining notes are on the crystal's structure and ground state.", "The gap in r²SCAN is typically 20 to 30% too narrow, by our tests."], "structure": {"cell": {"a": 4.763, "c": 15.302}, "sites": [["Sc", "6b", 0, 0, 0], ["B", "6a", 0, 0, 0.25], ["O", "18e", 0.2893, 0, 0.25]], "relaxed_in": "r²SCAN", "starting_structure": "a measured one from the Crystallography Open Database"}, "values": {"host_band_gap_eV": 6.3, "stable_charges": [2, 1, 0, -1, -2], "transition_levels": [{"charges": "+2/+1", "above_valence_band_eV": 3.59, "below_conduction_band_eV": 2.71}, {"charges": "+1/0", "above_valence_band_eV": 3.6, "below_conduction_band_eV": 2.69}, {"charges": "0/-1", "above_valence_band_eV": 5.67, "below_conduction_band_eV": 0.63}, {"charges": "-1/-2", "above_valence_band_eV": 5.93, "below_conduction_band_eV": 0.36}], "formation_energy_with_fermi_level_at_valence_band_top_eV": {"+2": -4.71, "+1": -1.12, "0": 2.48, "-1": 8.15, "-2": 14.08, "-3": 20.45, "-4": 27.1}, "formation_energy_with_fermi_level_in_mid_gap_eV": 1.58, "growth_for_these_energies": {"favours_the_defect": "most", "chemical_potentials_from_elements_at_0_K_eV": {"O": -4.38}, "in_equilibrium_with": ["solid Sc₂O₃ from the Materials Project", "solid B₆O from the Materials Project"]}, "opposite_growth": {"chemical_potentials_from_elements_at_0_K_eV": {"O": -1.1}, "in_equilibrium_with": ["O₂ gas at 1000 K and 1 bar"], "adds_to_formation_energy_eV": 3.28}, "unpaired_electrons": {"+2": 0, "+1": 1, "0": 0, "-1": 1, "-2": 0}, "capture_of_a_carrier": {"charge_before": 1, "captures": "hole", "zero_phonon_line_eV": 3.59, "relaxation_energy_eV": 2.26, "mean_phonon_energy_meV": 78, "huang_rhys_factor": 28.9, "classical_barrier_to_nonradiative_capture_eV": 0.19, "emission_peak_if_radiative_eV": 1.33, "emission_width_at_300_K_eV": 1.04}}, "ground_state": {"method": "r²SCAN", "program": "our DFT code", "energy_above_hull_meV_per_atom": 0, "magnetic_order": "none"}, "notes_on_the_results": {"notes": ["Aligned by the mean electrostatic potential, HSE06's valence-band top lies 0.82 eV below r²SCAN's, and its conduction-band bottom 0.64 eV above r²SCAN's, whose gap is 4.84 eV with the supercell's settings. Unless it is said below, a deep level stays put while those edges move, so its depth changes by that edge's shift.", "At a charge of +2, its nearest B (at first 1.38 Å away) moves about 0.6 Å outwards. At a charge of +1, with one unpaired electron and 44% of the atoms' spin on one B, its nearest B (at first 1.38 Å away) moves about 0.05 Å outwards. At a charge of 0, its nearest B (at first 1.38 Å away) moves about 0.2 Å inwards. At a charge of −1, with one unpaired electron and 70% of the atoms' spin on two Sc and one B, its nearest B (at first 1.38 Å away) moves about 0.3 Å inwards. At a charge of −2, its nearest B (at first 1.38 Å away) moves about 0.3 Å inwards.", "At a charge of +1 the defect can capture a hole from the valence-band top, which frees 3.59 eV. The atoms then move, by 3.0 amu^½ Å in mass-weighted distance, and give 2.26 eV to phonons, so the emission peaks at 1.33 eV. Of that relaxation, 0.46 eV is the correction for the cell's size, mostly for the ions' polarisation beyond it. The motion and its forces are only those within the cell. By the forces that set off that motion, the phonons' mean energy is 78 meV, and so the Huang–Rhys factor is 29. That makes the band 0.99 eV wide at half its height in the cold, and 1.04 eV at 300 K. The two states' parabolas cross 0.19 eV up, which is the classical barrier to capture without light. Any error in HSE06's gap passes into these energies. Stiff modes rule the phonons' mean energy, so the Huang–Rhys factor is a lower bound. The hole is taken from its band's edge, though by this method it first traps itself in this crystal, by 0.74 eV, which would lower the zero-phonon line by as much. In our tests in GaN, this method's emission peaks were 0.15 to 0.9 eV too low.", "O₂ is taken as no richer than at 1000 K and 1 bar, and all else is at 0 K. With the Fermi level less than 2.36 eV above the valence-band top its energy is below zero, so it would form until it had pushed the Fermi level back.", "At a charge of −3 and −4, where it isn't stable, the last carriers may be the band's own, which only so small a cell holds near the defect. The size correction reaches 2.2 eV, so the energy at a charge of −4 is less sure. The level (0/−1) lies inside r²SCAN's own conduction band, and would leave the gap if it moved with that edge to HSE06's. The level (−1/−2) lies inside r²SCAN's own conduction band, and would leave the gap if it moved with that edge to HSE06's. By this method, the last electron at a charge of −2 is bound hardly more deeply, if at all, than one that traps itself in the perfect crystal, which gains 0.46 eV with its self-interaction avoided. So it may belong or pass to the host, and that charge may not be stable. The charge +1 is stable by only 0.01 eV, which is within this method's error, so it may not be stable at all. HSE06 often makes so wide a gap too narrow, by a few tenths of an eV or, in the widest, by over 2 eV, so levels may lie further from one edge or both than is given, and one just inside the true gap may be missed. The edges' error also passes into the formation energies of charged states, and of those with a shallow or localised carrier."]}, "run_times": {"this_property": ["Our DFT code, r²SCAN single point (10 atoms, 108 k-points): 5 s on 4 vCPUs (AMD EPYC).", "Our DFT code, HSE06 single point with band energies (10 atoms, 4×4×4 k-mesh, bands at 1 k-point): 11 s on 16 vCPUs (AMD EPYC).", "Our DFT code, r²SCAN single point with band energies (10 atoms, 196 k-points, bands at 4 k-points): 7 s on 4 vCPUs (AMD EPYC).", "Our DFT code, r²SCAN DFPT Γ-point phonons, permittivity and Born charges with their ground state (10 atoms, 108 k-points, further k-points of its own for the field's response): 11 s on 16 vCPUs (AMD EPYC).", "pydefect, finite-size charge corrections, 21 runs: 2 to 4 s each on 4 vCPUs (AMD EPYC), summing to 57 s.", "Its runs, timed or not, include those on the perfect crystal, and any on an element, but not those behind its hull of competing phases."]}}